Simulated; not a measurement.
{"case": "Bi in place of Si at the interface of C54-TiSi₂(311) on Si(111)", "method": "The results below are calculated by density functional theory, and not measured. Each follows the name of its functional. The learned potential PET-MAD relaxed 306 starting structures. From its lowest, undistorted sites and displacements of the best, r²SCAN in our DFT code (PAW, 500 eV, Gaussian smearing of 0.1 eV) relaxed 27 to 0.02 eV/Å on a shifted 3×2 k-mesh, and gave the listed sites' values on 6×4. The slab has a dipole correction. Its two ends are held, at the distance that PET-MAD's relaxation or else the clean cell gave, unless r²SCAN's stress across it was over 0.3 GPa and so reset that. HSE06, also in our DFT code, ran on the whole cell at r²SCAN's structures. Its value is its difference from r²SCAN on 4×3, added to r²SCAN's. Taking that on 3×2 instead moves the energies and shifts that are given by up to 0.01 eV. For 3 of HSE06's sites our DFT code warned that a state with a gap or unpaired electrons might lie lower, which wasn't pursued. Band edges are the bulk crystal's in the same functional, placed in the cell by the potential at its atoms. For the lower density, only each region's lowest site, and any undistorted rival of a distorted one, were relaxed again by r²SCAN in a wider cell, with spin where they had it and values on 2×3. The meshes leave a change of under about 0.03 eV between the densities unresolved. A site has spin only where a moment is given. Nothing has spin–orbit coupling.", "check_against_measurements": "This method failed its check against measurements: r²SCAN missed 14 segregation and partition energies at silicides and germanides by 0.46 eV (root mean square), against 0.28 eV for guessing zero, though nearly all of those rest on one study each and about half weren't at equilibrium. Its shifts at the lowest site missed 22 measured changes in the effective barrier, mostly at unknown densities of dopant, by 0.26 eV, against 0.29 eV for guessing no change, and had the right sign for only 11 of the 15 that were 0.1 eV or more. No measurement tested the segregation energy from the semiconductor's interior, which site is lowest, the barriers themselves, or any value in HSE06 or at the lower density.", "numerical_checks": "In 24 cases at contacts, r²SCAN single points in VASP came within 0.08 eV of our DFT code's for one segregation energy each and any shift, and a finer k-mesh moved those by up to 0.04 eV. A longer search found no lower site for that energy but for a form of Se in Si that only a dense sheet can take. A slab thinner by a fifth moved four dopants' energies at one contact by up to 0.07 eV from the semiconductor's interior and 0.13 eV from the metal's.", "limits": "This is one ordered interface at 0 K, with one dopant atom in each cell. It has no steps, dislocations, vacancies, clusters or second phases, which can dominate a real sample, and nothing tests whether so much of the dopant would dissolve.", "interface": "Calculated figures here are r²SCAN's, unless another method is named. C54-TiSi₂ (space group Fddd, with a = 8.23, b = 4.78 and c = 8.52 Å before straining) is laid with its (311) face on Si(111), and its [−1 2 1] direction along the semiconductor's [1 0 −1]. The semiconductor has r²SCAN's own lattice, and the contact is strained to fit it, by +1.2% along that direction and +4.1% across it, with a shear strain of 0.7%. That leaves it under a mean tension of 6.1 GPa, which a relaxed film lacks. That stress lowers a dopant's energy inside the contact by about 0.19 eV for each 5 Å³ that it adds, and does the opposite for one that shrinks the crystal. This orientation was picked because it fits a small cell, and needn't be the one in which a real film grows. The Si ends in a plane of 6 Si. The next plane has 8 Si and 4 Ti, and the one over it 8 Si and 4 Ti. The bonds from the semiconductor to the contact, up to 1.2 times the sum of the covalent radii, are 10 Si–Ti of 2.58 to 3.19 Å and 5 Si–Si of 2.35 to 2.54 Å. The slab has 29 Å of the semiconductor under 14 Å of the contact. The contact's far face is held on the strained crystal's sites, and is bare. Hydrogen closes every bond of the semiconductor's far face. The learned potential PET-MAD searched over where each crystal ends and how the two lie, with single atoms of Ti and Si added or removed, and r²SCAN relaxed 10 of its lowest structures. The lowest of those was taken. Short anneals with that potential then found no lower arrangement of the same atoms. The search may have missed a lower structure, and kept only abrupt ones, so any mixing or further reaction of the two crystals is left out. The structure wasn't compared with a measured one.", "definitions": "The segregation energy is that of the cell with Bi on the lowest site found at the interface, less that with it on the lowest found in one side's interior, both in place of Si. It is negative where the dopant prefers the interface, which reaches from about 4.6 Å under the boundary to 4.5 Å over it. The boundary is the height at which Si, below, meets C54-TiSi₂. The energies in sites count from that lowest site at the interface. Every cell is neutral and has one dopant, so in an interior too the dopants form a sheet. Its carriers can pass to the other side, 1 to 2 nm away, so that reference isn't a bulk crystal's at a set Fermi level. The shift is the doped cell's barrier for electrons less the clean cell's, from the electrostatic potential at the deep atoms of each side, so that it includes any band bending in the first 1 to 2 nm. The barrier for holes changes by as much the other way. A barrier lies between the Fermi level and a band edge of bulk Si, and is negative where the Fermi level is in that band. Bi was also tried in place of Ti or as an interstitial, with DFT only where the potential put that near the lowest. Sites that replace different atoms are compared at the chemical potentials that the crystals Si and TiSi₂ set.", "warnings": ["In r²SCAN the fit leaves C54-TiSi₂ under a mean tension of 6.1 GPa, which can move a misfitting dopant's energy there by tenths of an eV from a relaxed film's."], "dopant_density_in_1e14_per_cm2": 1.3, "segregation_energy_eV": {"from the interior of Si": {"r2SCAN": -1.07, "HSE06": -1.11}, "from the interior of C54-TiSi₂": {"r2SCAN": -1.19, "HSE06": -1.15}}, "electron_barrier_shift_eV": {"r2SCAN": -0.11, "HSE06": -0.12}, "lowest_site_at_the_interface": {"relaxed_in": "r2SCAN", "place": "the second atomic layer of Si", "sort": "in place of Si", "height_over_the_boundary_A": -1.9, "neighbours": "4 Si at 2.67 to 2.85 Å and 1 Ti at 3.21 Å", "replaces_atom": 117}, "partition_energy_eV": {"inside C54-TiSi₂ less inside Si": {"r2SCAN": 0.12, "HSE06": 0.04}}, "barriers_eV": {"r2SCAN": {"clean": {"for electrons": 0.29, "for holes": 0.49}, "doped": {"for electrons": 0.18, "for holes": 0.6}}, "HSE06": {"clean": {"for electrons": 0.42, "for holes": 0.73}, "doped": {"for electrons": 0.3, "for holes": 0.85}}}, "at_a_lower_density_in_r2SCAN": {"dopant_density_in_1e14_per_cm2": 0.43, "segregation_energy_eV": {"from the interior of Si": -1.11, "from the interior of C54-TiSi₂": -1.29}, "electron_barrier_shift_eV": -0.02, "neighbours_at_the_interface": "4 Si at 2.67 to 2.91 Å and 1 Ti at 3.17 Å"}, "sites": [{"relaxed_in": "r2SCAN", "place": "the interior of Si", "sort": "in place of Si", "height_over_the_boundary_A": -13.7, "neighbours": "4 Si at 2.62 to 2.64 Å", "replaces_atom": 80, "counts_as_the_interface": false, "energy_eV": {"r2SCAN": 1.07, "HSE06": 1.11}, "raises_the_upper_ends_levels_against_the_lowers_by_eV": {"r2SCAN": 0.32}}, {"relaxed_in": "r2SCAN", "place": "the sixth atomic layer of Si", "sort": "in place of Si", "height_over_the_boundary_A": -8.2, "neighbours": "4 Si at 2.63 to 2.65 Å", "replaces_atom": 92, "counts_as_the_interface": false, "energy_eV": {"r2SCAN": 0.97}, "raises_the_upper_ends_levels_against_the_lowers_by_eV": {"r2SCAN": 0.27}}, {"relaxed_in": "r2SCAN", "place": "the third atomic layer of Si", "sort": "in place of Si", "height_over_the_boundary_A": -3.9, "neighbours": "4 Si at 2.64 to 3.02 Å", "replaces_atom": 104, "moved_off_that_site_A": 0.5, "largest_move_of_another_atom_A": 1.1, "counts_as_the_interface": true, "energy_eV": {"r2SCAN": 0.31}, "electron_barrier_shift_eV": {"r2SCAN": -0.05}}, {"relaxed_in": "r2SCAN", "place": "the third atomic layer of Si", "sort": "in place of Si", "height_over_the_boundary_A": -3.8, "neighbours": "4 Si at 2.64 to 3.13 Å", "replaces_atom": 108, "largest_move_of_another_atom_A": 1.0, "counts_as_the_interface": true, "energy_eV": {"r2SCAN": 0.19, "HSE06": 0.19}, "electron_barrier_shift_eV": {"r2SCAN": -0.03, "HSE06": -0.03}}, {"relaxed_in": "r2SCAN", "place": "the second atomic layer of Si", "sort": "in place of Si", "height_over_the_boundary_A": -1.9, "neighbours": "4 Si at 2.67 to 2.85 Å and 1 Ti at 3.21 Å", "replaces_atom": 117, "counts_as_the_interface": true, "energy_eV": {"r2SCAN": 0.0, "HSE06": 0.0}, "electron_barrier_shift_eV": {"r2SCAN": -0.11, "HSE06": -0.12}}, {"relaxed_in": "r2SCAN", "place": "the second atomic layer of Si", "sort": "in place of Si", "height_over_the_boundary_A": -1.7, "neighbours": "5 Si at 2.64 to 3.08 Å and 1 Ti at 3.30 Å", "replaces_atom": 105, "moved_off_that_site_A": 0.5, "an_atom_beside_it_bonds_to_one_beside_its_copy_in_the_next_cell": true, "largest_move_of_another_atom_A": 0.9, "counts_as_the_interface": true, "energy_eV": {"r2SCAN": 0.32}, "electron_barrier_shift_eV": {"r2SCAN": null}}, {"relaxed_in": "r2SCAN", "place": "the first atomic layer of Si", "sort": "in place of Si", "height_over_the_boundary_A": -1.0, "neighbours": "5 Si at 2.66 to 3.22 Å and 2 Ti at 3.16 to 3.24 Å", "replaces_atom": 110, "counts_as_the_interface": true, "energy_eV": {"r2SCAN": 0.4}, "electron_barrier_shift_eV": {"r2SCAN": -0.06}}, {"relaxed_in": "r2SCAN", "place": "the interior of C54-TiSi₂", "sort": "in place of Si", "height_over_the_boundary_A": 9.9, "neighbours": "5 Ti at 2.73 to 2.90 Å and 3 Si at 2.77 to 2.84 Å", "replaces_atom": 197, "counts_as_the_interface": false, "energy_eV": {"r2SCAN": 1.19, "HSE06": 1.15}}, {"relaxed_in": "r2SCAN", "place": "the interior of C54-TiSi₂", "sort": "in place of Si", "height_over_the_boundary_A": 10.4, "neighbours": "5 Ti at 2.71 to 2.87 Å and 5 Si at 2.81 to 2.95 Å", "replaces_atom": 196, "counts_as_the_interface": false, "energy_eV": {"r2SCAN": 1.19}}], "change_in_an_electrons_potential_energy": {"about": "In r²SCAN, with the dopant on that lowest site: the median over the other atoms in slices of 4 Å, against the deep atoms of Si.", "height_over_the_boundary_A": [-30, -27, -23, -18, -14, -10, -6, -1, 2, 6, 9, 14], "eV": [0.0, 0.0, 0.0, 0.0, 0.0, -0.01, -0.03, 0.06, 0.1, 0.11, 0.11, 0.11]}, "why_null": ["For a shift in sites: a site's form may exist only in a dense sheet, and no wider cell bore it out."], "structures": {"about": "Cartesian positions in Å, both relaxed in r²SCAN. The doped one has the lowest site at the interface, and began from PET-MAD's relaxed structure. Atoms count from 1.", "cell": [[-7.6993, 0.0, 0.0], [1.9248, -10.0016, 0.0], [0.0, 0.0, 59.6042]], "boundary_z": 38.16, "held_atoms": [1, 2, 8, 9, 15, 16, 22, 23, 29, 30, 36, 37, 43, 44, 45, 46, 47, 48, 181, 182, 183, 184, 185, 186, 205, 206, 207, 208, 209, 210], "clean": ["Si -0.005 -6.665 7.995", "Si -5.780 -5.554 8.754", "Si -5.777 -5.553 11.109", "Si -3.852 -4.442 11.896", "Si -3.850 -4.442 14.253", "Si -1.925 -3.331 15.039", "Si -1.923 -3.331 17.396", "Si -1.930 -3.331 7.995", "Si -0.005 -2.219 8.755", "Si -0.002 -2.219 11.110", "Si -5.777 -1.108 11.897", "Si -5.774 -1.108 14.254", "Si -1.925 -9.999 15.041", "Si -1.922 -9.998 17.399", "Si -3.855 -6.665 7.995", "Si -1.930 -5.553 8.755", "Si -1.927 -5.553 11.110", "Si -0.002 -4.443 11.897", "Si 0.000 -4.442 14.254", "Si -5.774 -3.331 15.040", "Si -5.772 -3.331 17.397", "Si -5.780 -3.331 7.995", "Si -3.855 -2.220 8.755", "Si -3.852 -2.219 11.110", "Si -1.927 -1.108 11.897", "Si -1.925 -1.108 14.254", "Si 1.925 -9.999 15.040", "Si 1.927 -9.998 17.398", "Si 1.920 -9.999 7.996", "Si -3.855 -8.887 8.755", "Si -3.852 -8.887 11.110", "Si -1.927 -7.776 11.897", "Si -1.925 -7.776 14.254", "Si 0.000 -6.665 15.041", "Si 0.003 -6.665 17.399", "Si -1.930 -9.999 7.996", "Si -0.005 -8.887 8.755", "Si -0.002 -8.887 11.110", "Si -5.777 -7.776 11.897", "Si -5.775 -7.776 14.254", "Si -3.849 -6.665 15.040", "Si -3.847 -6.664 17.398", "H -0.006 -6.665 6.500", "H -1.930 -3.330 6.500", "H -3.855 -6.665 6.500", "H -5.780 -3.330 6.500", "H 1.920 -9.999 6.501", "H -1.930 -9.998 6.501", "Si 0.002 -2.221 18.182", "Si 0.005 -2.221 20.539", "Si -5.770 -1.110 21.323", "Si -5.767 -1.110 23.679", "Si -1.918 -10.000 24.461", "Si -3.841 0.002 26.814", "Si 0.009 -8.898 27.601", "Si 0.013 -8.905 29.954", "Si -5.770 -7.782 30.723", "Si 0.003 -8.887 18.186", "Si 0.005 -8.887 20.544", "Si -5.769 -7.776 21.330", "Si -5.766 -7.776 23.689", "Si -3.843 -6.662 24.479", "Si -3.843 -6.660 26.840", "Si -1.912 -5.556 27.627", "Si -1.909 -5.555 29.989", "Si 0.002 -4.428 30.797", "Si -3.847 -2.221 18.183", "Si -3.844 -2.221 20.540", "Si -1.919 -1.110 21.326", "Si -1.917 -1.111 23.683", "Si 0.009 0.000 24.467", "Si -7.688 -0.001 26.822", "Si -3.839 -8.890 27.604", "Si -3.837 -8.890 29.958", "Si -1.905 -7.797 30.741", "Si -3.847 -8.887 18.184", "Si -3.845 -8.887 20.542", "Si -1.921 -7.775 21.329", "Si -1.920 -7.774 23.686", "Si 0.007 -6.666 24.473", "Si 0.008 -6.667 26.831", "Si -5.773 -5.549 27.622", "Si -5.778 -5.544 29.981", "Si -3.842 -4.434 30.739", "Si -5.771 -5.554 18.186", "Si -5.769 -5.553 20.544", "Si -3.844 -4.442 21.332", "Si -3.841 -4.440 23.691", "Si -1.914 -3.332 24.478", "Si -1.910 -3.331 26.839", "Si 0.013 -2.216 27.630", "Si 0.019 -2.213 29.995", "Si -5.746 -1.100 30.770", "Si -1.922 -5.553 18.185", "Si -1.920 -5.552 20.543", "Si 0.005 -4.442 21.329", "Si 0.008 -4.442 23.688", "Si -5.767 -3.329 24.475", "Si -5.765 -3.327 26.835", "Si -3.836 -2.214 27.612", "Si -3.829 -2.212 29.968", "Si -1.910 -1.112 30.788", "Si -5.774 -7.790 33.065", "Si -3.840 -6.678 33.782", "Si -3.822 -6.613 36.098", "Si -1.895 -5.645 37.032", "Si -0.009 -4.413 33.170", "Si -5.750 -3.319 33.932", "Si -5.720 -3.273 36.301", "Si -3.899 -2.225 37.466", "Si -1.898 -7.793 33.095", "Si 0.013 -6.664 33.854", "Si 0.045 -6.677 36.198", "Si -5.753 -5.545 36.970", "Si -3.858 -4.438 33.085", "Si -1.975 -3.354 33.979", "Si -1.959 -3.311 36.371", "Si 0.027 -2.187 37.013", "Si -5.744 -1.105 33.135", "Si -3.814 -0.003 33.952", "Si -3.743 -0.004 36.336", "Si 0.174 -8.879 37.071", "Si -1.901 -1.131 33.165", "Si -5.744 -9.991 33.901", "Si -5.620 -9.974 36.257", "Si -3.748 -8.755 37.034", "Ti -0.585 -0.309 39.518", "Ti -2.727 -4.400 39.128", "Si -2.671 -1.862 39.653", "Si -5.151 -3.692 39.618", "Si -0.505 -2.902 39.192", "Si -5.870 -1.144 39.292", "Ti -2.636 -8.344 41.699", "Ti -6.647 -2.582 41.297", "Si -4.844 -9.995 41.819", "Si -1.324 -1.669 41.788", "Si -4.409 -0.908 41.263", "Si -0.223 -9.242 41.332", "Ti 1.183 -6.410 44.045", "Ti -2.875 -0.623 43.548", "Si -1.046 -8.055 44.082", "Si -3.338 -9.756 44.017", "Si 1.277 -8.969 43.523", "Si -4.125 -7.315 43.566", "Ti 0.369 -5.284 39.558", "Ti -1.804 -9.588 38.938", "Si -1.866 -6.865 39.484", "Si -4.200 -8.688 39.406", "Si 0.282 -7.881 39.244", "Si -4.886 -6.035 39.141", "Ti -3.541 -3.333 41.757", "Ti -5.676 -7.571 41.178", "Si -5.774 -5.000 41.865", "Si -0.390 -6.683 41.729", "Si -3.433 -5.894 41.279", "Si -1.154 -4.240 41.383", "Ti 0.225 -1.395 44.049", "Ti -1.895 -5.629 43.549", "Si -2.006 -3.050 44.100", "Si -4.299 -4.763 44.017", "Si 0.313 -3.971 43.532", "Si -5.082 -2.299 43.587", "Ti -2.744 -4.474 46.310", "Ti -4.871 -8.693 45.804", "Si -4.969 -6.126 46.361", "Si 0.439 -7.808 46.278", "Si -2.665 -7.044 45.759", "Si -0.352 -5.357 45.844", "Ti -6.671 -2.546 48.572", "Ti -1.094 -6.762 48.063", "Si -1.200 -4.192 48.609", "Si -3.480 -5.863 48.547", "Si -6.568 -5.115 48.041", "Si -4.277 -3.416 48.095", "Ti -2.899 -0.589 50.856", "Ti -5.016 -4.821 50.359", "Si -5.063 -2.253 50.893", "Si 0.284 -3.974 50.809", "Si -2.791 -3.169 50.309", "Si -0.483 -1.494 50.405", "Ti -4.902 -8.685 53.062", "Ti -1.255 -2.908 52.556", "Si -1.350 -0.335 53.104", "Si -3.643 -2.025 53.033", "Si -6.732 -1.256 52.513", "Si -2.514 -9.568 52.584", "Ti -1.781 -9.472 46.307", "Ti -5.828 -3.692 45.814", "Si -5.926 -1.121 46.362", "Si -0.515 -2.813 46.288", "Si -3.613 -2.041 45.768", "Si -1.316 -0.356 45.839", "Ti -5.710 -7.545 48.574", "Ti -2.056 -1.761 48.064", "Si -0.240 -9.191 48.608", "Si -4.445 -0.860 48.547", "Si -7.531 -0.113 48.039", "Si -3.319 -8.417 48.092", "Ti -1.937 -5.592 50.855", "Ti -4.053 -9.821 50.362", "Si -4.098 -7.254 50.894", "Si 1.243 -8.979 50.807", "Si -1.828 -8.170 50.308", "Si 0.481 -6.492 50.409", "Ti -5.864 -3.684 53.062", "Ti -0.293 -7.909 52.556", "Si -0.388 -5.336 53.104", "Si -2.681 -7.026 53.033", "Si -5.769 -6.257 52.513", "Si -3.476 -4.567 52.584"], "doped": ["Si -0.005 -6.665 7.876", "Si -5.780 -5.554 8.635", "Si -5.772 -5.557 10.991", "Si -3.846 -4.446 11.778", "Si -3.840 -4.448 14.135", "Si -1.914 -3.338 14.921", "Si -1.908 -3.340 17.279", "Si -1.930 -3.331 7.876", "Si -0.005 -2.219 8.636", "Si 0.003 -2.223 10.991", "Si -5.771 -1.112 11.779", "Si -5.764 -1.115 14.136", "Si -1.914 -10.006 14.923", "Si -1.907 -10.008 17.281", "Si -3.855 -6.665 7.876", "Si -1.930 -5.553 8.635", "Si -1.922 -5.556 10.991", "Si 0.003 -4.446 11.778", "Si 0.010 -4.449 14.136", "Si -5.764 -3.338 14.922", "Si -5.757 -3.341 17.281", "Si -5.780 -3.331 7.876", "Si -3.855 -2.220 8.636", "Si -3.847 -2.223 10.991", "Si -1.921 -1.112 11.778", "Si -1.915 -1.115 14.135", "Si 1.935 -10.006 14.921", "Si 1.942 -10.008 17.279", "Si 1.920 -9.999 7.876", "Si -3.855 -8.887 8.636", "Si -3.847 -8.890 10.992", "Si -1.921 -7.780 11.779", "Si -1.915 -7.782 14.137", "Si 0.011 -6.672 14.924", "Si 0.018 -6.674 17.282", "Si -1.930 -9.999 7.877", "Si -0.005 -8.887 8.636", "Si 0.003 -8.890 10.991", "Si -5.771 -7.780 11.779", "Si -5.765 -7.782 14.136", "Si -3.839 -6.671 14.923", "Si -3.833 -6.674 17.281", "H -0.006 -6.665 6.381", "H -1.930 -3.330 6.381", "H -3.855 -6.665 6.381", "H -5.780 -3.330 6.381", "H 1.920 -9.999 6.381", "H -1.930 -9.998 6.382", "Si 0.018 -2.230 18.065", "Si 0.024 -2.232 20.423", "Si -5.750 -1.122 21.208", "Si -5.744 -1.124 23.565", "Si -1.894 -10.015 24.349", "Si -3.815 -0.014 26.705", "Si 0.037 -8.908 27.484", "Si 0.042 -8.907 29.836", "Si -5.741 -7.801 30.634", "Si 0.019 -8.898 18.068", "Si 0.025 -8.901 20.426", "Si -5.748 -7.790 21.213", "Si -5.742 -7.792 23.571", "Si -3.814 -6.682 24.357", "Si -3.806 -6.685 26.715", "Si -1.881 -5.578 27.516", "Si -1.874 -5.582 29.881", "Si 0.063 -4.466 30.649", "Si -3.831 -2.230 18.067", "Si -3.825 -2.233 20.425", "Si -1.899 -1.123 21.213", "Si -1.893 -1.126 23.572", "Si 0.033 -0.015 24.356", "Si -7.660 -0.018 26.713", "Si -3.811 -8.908 27.502", "Si -3.808 -8.909 29.862", "Si -1.876 -7.819 30.655", "Si -3.832 -8.898 18.065", "Si -3.826 -8.900 20.422", "Si -1.900 -7.790 21.206", "Si -1.894 -7.792 23.562", "Si 0.029 -6.681 24.347", "Si 0.033 -6.685 26.701", "Si -5.740 -5.578 27.478", "Si -5.737 -5.585 29.826", "Si -3.822 -4.464 30.599", "Si -5.756 -5.563 18.069", "Si -5.749 -5.565 20.428", "Si -3.823 -4.454 21.217", "Si -3.816 -4.456 23.577", "Si -1.889 -3.347 24.368", "Si -1.881 -3.350 26.731", "Si 0.044 -2.234 27.522", "Si 0.055 -2.232 29.889", "Si -5.712 -1.120 30.675", "Si -1.907 -5.563 18.068", "Si -1.900 -5.565 20.426", "Si 0.025 -4.454 21.212", "Si 0.032 -4.455 23.571", "Si -5.742 -3.344 24.360", "Si -5.736 -3.345 26.719", "Si -3.808 -2.232 27.501", "Si -3.799 -2.229 29.858", "Si -1.878 -1.112 30.655", "Si -5.745 -7.809 32.989", "Si -3.804 -6.702 33.714", "Si -3.844 -6.598 36.036", "Si -1.921 -5.825 37.120", "Si 0.096 -4.474 33.011", "Si -5.697 -3.328 33.850", "Si -5.691 -3.296 36.233", "Si -4.190 -2.110 37.660", "Si -1.867 -7.828 33.019", "Si 0.035 -6.694 33.799", "Si 0.037 -6.704 36.159", "Si -5.770 -5.551 36.937", "Si -3.846 -4.483 32.941", "Si -1.892 -3.390 33.586", "Bi -1.966 -3.208 36.246", "Si 0.286 -2.046 37.154", "Si -5.703 -1.120 33.045", "Si -3.780 -0.037 33.903", "Si -3.761 0.010 36.304", "Si 0.188 -8.902 37.036", "Si -1.863 -1.113 33.025", "Si -5.703 -10.015 33.825", "Si -5.590 -9.942 36.189", "Si -3.746 -8.714 36.982", "Ti -0.595 -0.308 39.535", "Ti -2.738 -4.406 39.127", "Si -2.681 -1.853 39.646", "Si -5.170 -3.696 39.633", "Si -0.528 -2.910 39.206", "Si -5.903 -1.172 39.222", "Ti -2.643 -8.339 41.699", "Ti -6.660 -2.565 41.304", "Si -4.846 -9.985 41.834", "Si -1.334 -1.662 41.794", "Si -4.438 -0.900 41.245", "Si -0.236 -9.237 41.327", "Ti 1.180 -6.406 44.049", "Ti -2.884 -0.617 43.552", "Si -1.053 -8.049 44.080", "Si -3.346 -9.748 44.016", "Si 1.272 -8.964 43.522", "Si -4.132 -7.310 43.564", "Ti 0.368 -5.283 39.563", "Ti -1.810 -9.580 38.923", "Si -1.852 -6.880 39.503", "Si -4.200 -8.701 39.375", "Si 0.297 -7.887 39.207", "Si -4.892 -6.025 39.108", "Ti -3.550 -3.324 41.758", "Ti -5.680 -7.569 41.159", "Si -5.789 -4.998 41.875", "Si -0.387 -6.684 41.732", "Si -3.450 -5.891 41.269", "Si -1.164 -4.236 41.386", "Ti 0.214 -1.392 44.050", "Ti -1.905 -5.628 43.543", "Si -2.014 -3.046 44.103", "Si -4.307 -4.758 44.015", "Si 0.303 -3.969 43.537", "Si -5.092 -2.293 43.584", "Ti -2.749 -4.470 46.310", "Ti -4.877 -8.689 45.807", "Si -4.972 -6.123 46.361", "Si 0.434 -7.806 46.278", "Si -2.667 -7.039 45.759", "Si -0.358 -5.356 45.844", "Ti -6.675 -2.544 48.573", "Ti -1.098 -6.760 48.063", "Si -1.203 -4.190 48.610", "Si -3.484 -5.861 48.548", "Si -6.572 -5.113 48.039", "Si -4.281 -3.414 48.096", "Ti -2.900 -0.589 50.856", "Ti -5.019 -4.821 50.360", "Si -5.065 -2.253 50.894", "Si 0.282 -3.975 50.809", "Si -2.793 -3.168 50.311", "Si -0.485 -1.492 50.407", "Ti -4.902 -8.685 53.062", "Ti -1.255 -2.908 52.556", "Si -1.350 -0.335 53.104", "Si -3.643 -2.025 53.033", "Si -6.732 -1.256 52.513", "Si -2.514 -9.568 52.584", "Ti -1.788 -9.468 46.307", "Ti -5.834 -3.690 45.814", "Si -5.934 -1.117 46.362", "Si -0.521 -2.808 46.286", "Si -3.621 -2.038 45.770", "Si -1.321 -0.354 45.843", "Ti -5.713 -7.544 48.573", "Ti -2.060 -1.760 48.067", "Si -0.242 -9.189 48.609", "Si -4.448 -0.860 48.547", "Si -7.536 -0.112 48.039", "Si -3.323 -8.414 48.093", "Ti -1.938 -5.592 50.855", "Ti -4.055 -9.820 50.363", "Si -4.100 -7.253 50.893", "Si 1.241 -8.978 50.807", "Si -1.831 -8.169 50.309", "Si 0.478 -6.490 50.408", "Ti -5.864 -3.684 53.062", "Ti -0.293 -7.909 52.556", "Si -0.388 -5.336 53.104", "Si -2.681 -7.026 53.033", "Si -5.769 -6.257 52.513", "Si -3.476 -4.567 52.584"]}, "run_times": ["r²SCAN relaxation in our DFT code, 36 runs (210 atoms): 194 to 627 s each on 16 vCPUs (AMD EPYC, Intel Xeon).", "search of the dopant's sites with the learned potential PET-MAD (210 atoms): 748 s on 16 vCPUs (Intel Xeon).", "r²SCAN single point in our DFT code, 24 runs (210 atoms): 109 to 601 s each on 16 vCPUs (AMD EPYC).", "HSE06 single point in our DFT code, 5 runs (210 atoms): 334 to 676 s each on 60 vCPUs (AMD EPYC, Intel Xeon).", "HSE06 single point in our DFT code, 5 runs (210 atoms): 208 to 368 s each on 32 vCPUs (AMD EPYC).", "r²SCAN relaxation in our DFT code, 4 runs (630 atoms): 667 to 1,731 s each on 60 vCPUs (AMD EPYC, Intel Xeon).", "run in our DFT code that needed a larger machine, 3 runs (630 atoms): 971 to 1,271 s each on 60 vCPUs (Intel Xeon).", "r²SCAN single point in our DFT code, 4 runs (630 atoms): 330 to 724 s each on 60 vCPUs (AMD EPYC, Intel Xeon).", "r²SCAN band edges of a bulk crystal in our DFT code, 2 runs (2 atoms): 5 s each on 16 vCPUs (AMD EPYC).", "HSE06 band edges of a bulk crystal in our DFT code (2 atoms): 7 s on 16 vCPUs (AMD EPYC)."]}